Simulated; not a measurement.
{"material": "amorphous La₅₀Nb₁₉Hf₁₇Bi₁₄ oxide", "nominal_atomic_percent": {"Bi": 5.05, "Hf": 6.13, "La": 18.02, "Nb": 6.85, "O": 63.96}, "how_its_cells_were_made": "The learned potential PET-MAD-S 1.6 cooled 6 melts of about 100 atoms (starting temperature 3200 to 4000 K) at 70 to 250 K/ps, with its pressure corrected to DFT's, to 45% of their starting temperature, and then to 300 K in a few ps. VASP, in r²SCAN+rVV10 without spin, then relaxed each glass's atoms and volume at 0 K. Springs kept the hot anions from pairing. So fast a quench leaves more disorder than a real glass has, and the composition may really crystallise or unmix.", "cells": 6, "density": {"method": "The volume that VASP's r²SCAN+rVV10 gave after the learned potential's quench.", "known_error": "It was 4% from the measured density (root mean square) in 45 oxide glasses and dense films.", "g_per_cm3": 6.82}, "thermal_conductivity": {"method": "Calculated by the harmonic theory of Allen and Feldman, in r²SCAN+rVV10 without spin, by our plane-wave PAW DFT code. That relaxed each cell's atoms again at its volume, to 0.003 eV/Å, and found its force constants by perturbation theory, at 500 eV and Γ. They were interpolated to 4×4×4 wavevectors, with the long-ranged forces of the Born charges. A mode's diffusivity sums its couplings to the others by the heat flux, and we gave that sum's delta function a Gaussian's standard deviation of 0.87 to 0.92 meV, which is four spacings of the lower half of the modes. The modes have Bose–Einstein statistics, and the structure is frozen at every temperature. Anharmonicity, the long free paths of sound waves, any electrons' heat and a film's interfaces are left out.", "known_error": "It usually reads low, and it failed its check on films. For about 55 bulk oxide glasses at room temperature, it gave a median 0.8 of the measured value, and 0.65 to 1.1 for eight in ten. About a quarter of those were measured as diffusivities, which we multiplied by our own heat capacities. For 19 oxide and nitride films the median was 0.8 too, but that range was 0.5 to 1.6, and it predicted the changes between one laboratory's films no better than assuming none. In–Zn and In–Ga–Zn oxides read 0.45 to 0.75, and no oxide of Hf or Zr could be checked. Other temperatures are nearly unchecked, and the cold values can be much lower still, as Si₃N₄'s was at 100 K.", "numerical_tests": "In tests on three to fourteen oxide cells each, other k-points, a higher cutoff or HSE06 moved the value at 300 K by under 2%. Twice the atoms moved Al₂O₃'s by 2%, and SiO₂'s by −1 ± 8%. VASP's force constants, with our own sum, agreed within 3% in two cells.", "cautions": ["Some of these results are doubtful; see the notes after them."], "at_300_k_w_per_m_k": 0.687, "its_standard_error_over_the_cells": 0.02, "by_cell_at_300_k_w_per_m_k": {"1": 0.639, "2": 0.705, "3": 0.675, "4": 0.691, "5": 0.755, "6": 0.656}, "thermal_diffusivity_at_300_k_mm2_per_s": 0.315, "by_temperature_w_per_m_k": {"100 K": 0.373, "150 K": 0.496, "200 K": 0.584, "250 K": 0.645, "300 K": 0.687, "400 K": 0.738, "500 K": 0.766, "600 K": 0.782}, "notes_on_the_results": {"cautions": ["In cell 6, some interpolated modes away from Γ are imaginary, and are left out."]}}, "minimum_thermal_conductivity": {"method": "Cahill and Pohl's formula, for comparison, with the speeds of sound from Voigt's averages of VASP's r²SCAN+rVV10 elastic constants. For those a learned potential proposed how the ions follow a strain.", "known_error": "For about 75 oxides and nitrides, the value at 300 K was a median 1.0 times the measured one, and 0.7 to 1.6 for eight in ten. Such cells' Young's moduli average about a fifth under the measured ones, so the speeds are probably a tenth low.", "longitudinal_and_transverse_speeds_km_per_s": [4.18, 2.17], "at_300_k_w_per_m_k": 0.71, "at_high_temperature_w_per_m_k": 0.77}, "thermodynamics": {"method": "Our harmonic sums over the same r²SCAN+rVV10 modes of our DFT code, at constant volume.", "known_error": "They weren't checked against measurements. They leave out anharmonicity, expansion, the glass transition and the configurational entropy.", "heat_capacity_j_per_g_k": {"100 K": 0.156, "150 K": 0.219, "200 K": 0.265, "250 K": 0.297, "300 K": 0.32, "400 K": 0.347, "500 K": 0.363, "600 K": 0.372}, "vibrational_entropy_at_300_k_j_per_k_and_mole_of_atoms": 24.3, "zero_point_energy_mev_per_atom": 57.4}, "vibrations": {"method": "Our sums over the same harmonic r²SCAN+rVV10 modes and Allen–Feldman diffusivities of our DFT code, with the cells pooled. A participation ratio is 1 where all atoms share a mode's energy equally.", "known_error": "They weren't checked against measurements. In four cells of various glasses, VASP's wavenumbers agreed within about 5 cm⁻¹ (root mean square). So small a cell describes the lowest band poorly, and overstates a localised mode's participation ratio.", "columns": ["per cent of the modes", "their mean diffusivity in mm²/s", "per cent of the conductivity at 300 K", "their mean participation ratio at Γ", "per cent of the infrared intensity at Γ, by the Born charges of every cell"], "by_wavenumber_per_cm": {"0 to 50": [3.6, 0.623, 8.7, 0.19, 0.4], "50 to 100": [11.6, 0.398, 18.0, 0.25, 1.6], "100 to 150": [11.7, 0.339, 15.1, 0.31, 3.8], "150 to 200": [10.4, 0.275, 10.6, 0.38, 7.7], "200 to 250": [8.8, 0.228, 7.2, 0.37, 9.5], "250 to 300": [8.1, 0.256, 7.1, 0.34, 13.0], "300 to 350": [8.0, 0.292, 7.5, 0.33, 15.4], "350 to 400": [7.1, 0.295, 6.4, 0.33, 10.1], "400 to 450": [6.1, 0.297, 5.1, 0.28, 7.7], "450 to 500": [5.5, 0.301, 4.3, 0.26, 6.5], "500 to 550": [5.0, 0.283, 3.4, 0.25, 6.6], "550 to 600": [4.1, 0.303, 2.7, 0.23, 6.5], "600 to 650": [3.1, 0.341, 2.1, 0.21, 4.2], "650 to 700": [2.4, 0.297, 1.2, 0.19, 3.6], "700 to 750": [2.2, 0.146, 0.5, 0.13, 1.8], "750 to 800": [1.2, 0.052, 0.1, 0.06, 0.9], "800 to 850": [0.9, 0.017, 0.0, 0.04, 0.6], "850 to 900": [0.1, 0.02, 0.0, 0.02, 0.1]}}, "dielectric_response": {"method": "Perturbation theory in r²SCAN+rVV10 by our DFT code, on a shifted 2×2×2 mesh, with the ions' part from the harmonic modes at Γ. One soft mode can dominate that part in a cell, so these are medians over every cell.", "known_error": "These weren't themselves checked against measurements. In 356 oxide cells both constants were a median 2% above those of a method in VASP, whose static constant erred by about 25% against measured oxides. That one was 1.6 to 1.8 times too high for five of nine films with much La or Zr, and only 0.4 to 0.6 of the four highest measured constants, those of Nb₂O₅, SrTa₂O₆, LaLuO₃ and a bismuth borate.", "electronic_dielectric_constant": 4.41, "static_dielectric_constant": 24.8, "mean_born_charges_e": {"Bi": 3.75, "Hf": 4.92, "La": 4.26, "Nb": 5.44, "O": -2.53}}, "notes_on_the_results": {"remarks": ["1 of the 6 melts showed Bragg peaks at first, and ended amorphous only when cooled again, faster."]}, "run_times": ["r²SCAN+rVV10 relaxation, perturbation theory with a field and Allen–Feldman sums in our DFT code, 6 runs (100 to 102 atoms): 722 to 939 s each on 16 vCPUs (AMD EPYC)."]}